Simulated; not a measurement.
{"formula": "YbS", "space_group": "Fm-3m", "property": "the elastic constants, and the bulk, shear and Young's moduli", "method": {"name": "small strains, starting from the crystal as relaxed in r²SCAN", "program": "our DFT code", "run_in": "r²SCAN", "as_run": ["Our DFT code strained the relaxed crystal, in r²SCAN."], "in_general": "The cell is strained slightly along each independent direction, its atoms are relaxed, and the elastic constants are read from the stresses, in the ground state's own method and magnetic order. The moduli are Hill's means for a dense polycrystal at 0 K. They say how a perfect crystal gives at first, and nothing of when it yields or breaks. Our DFT code, VASP or ABINIT gives the forces and stresses, and our own scripts fit the constants to them. Outside our DFT code they also relax the atoms, and they correct VASP's stress for its cutoff."}, "notes": ["Our DFT code strained the relaxed crystal, in r²SCAN."], "values": {"bulk_modulus_in_GPa": 68, "shear_modulus_in_GPa": 55, "Young's_modulus_in_GPa": 131}, "structure": {"cell": {"a": 5.558}, "sites": [["Yb", "4a", 0, 0, 0], ["S", "4b", 0.5, 0.5, 0.5]], "relaxed_in": "r²SCAN", "starting_structure": "a measured one from the Crystallography Open Database"}, "notes_on_the_results": {"notes": ["Elastic constants in GPa (atoms relaxed under strains of about 2%): C₁₁ = 179, C₁₂ = 12.1, C₄₄ = 42.0.", "A polycrystal, by Hill's mean: bulk modulus 67.7 GPa, shear modulus 55.5 GPa, Young's modulus 131 GPa, Poisson's ratio 0.18."]}, "run_times": {"this_calculation": ["Our DFT code, r²SCAN relaxation in a fixed cell for the elastic constants, 2 runs (2 atoms, 21×21×21 k-mesh, 1 step): 11 to 40 s each on 16 vCPUs (Intel Xeon)."]}}